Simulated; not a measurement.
{"material": "C2/c Nb₂O₅(001) on graphene", "what": "A dielectric film's permittivity, and the inverse capacitance of its ideal interface, calculated in r²SCAN+rVV10", "check_against_measurements": "The interface capacitance from this method failed its check against measurements, so it is only an ideal, abrupt interface's and shouldn't be taken for a real device's. On six measured capacitors it did worse than guessing, being about 60 m²/F too low for two of amorphous Al₂O₃, for which sapphire stood in, and from 7 too low to 9 too high for the others. The permittivities were far better than guessing, but also missed the bars that were set beforehand: the static one through a few crystals with soft modes, and the electronic one narrowly.", "cell": {"method": "Both lattices are from r²SCAN+rVV10 in VASP, and the channel is strained to fit the film. This is the pair's smallest fit, whose faces needn't be those that would grow. The learned potential PET-MAD, with D3's dispersion, relaxed 32 placings and chose the endings and how the two lie, on a thicker channel that was then cut to one layer. r²SCAN+rVV10 in our DFT code then relaxed the stack to 0.01 eV/Å, within any symmetry that it nearly had, and with the channel's furthest plane of atoms held where that potential left it. The DFT runs have no spin. It wasn't searched for unstable modes, and nothing tests whether the two would react.", "film": {"bulk_lattice_lengths_A": [12.77, 4.868, 5.545], "atoms": 126, "thickness_between_outer_atoms_A": 24.6, "plane_at_the_interface_before_relaxing": "2 O"}, "channel": {"bulk_lattice_lengths_A": [2.456, 2.456, 6.64], "atoms": 24, "thickness_between_outer_atoms_A": 0.0, "plane_at_the_interface_before_relaxing": "24 C", "strain_in_the_plane": "+0.1% and −0.9%"}, "shortest_distance_across": "2.86 Å, from the channel's C to the film's O"}, "warnings": ["The film meets the channel with a bare cut of its crystal, whose atoms lack neighbours. A real, passivated face may lie further off, and each Å of vacuum adds 11.3 m²/F."], "with_frozen_ions": {"method": "r²SCAN+rVV10, with electrons and then holes drawn in by a charged sheet over the film. The ions are frozen.", "program": "our DFT code", "no_value": "The gate changed the filling of the film's own levels by more than our limit, which is 2% of the added carriers, with both electrons and holes. That says nothing of a real stack's leakage, since this functional's gaps are too narrow and the levels may belong to the film's cut faces."}, "bulk_crystal": {"method": "The dielectric response of the film's bulk crystal in r²SCAN+rVV10, along the film's normal, at 0 K and in a fixed cell", "program": "our DFT code", "known_error": "Against measurements, the electronic value was 5% too high on average (41 crystals). The static one was a median of 5% off (43), but up to 60% too high where a mode is soft, and over three times too high in rutile.", "pressure_at_this_lattice_GPa": 0.1, "static_permittivity": 24.8, "electronic_permittivity": 5.45}, "structure": {"about": "As relaxed above. The first 126 atoms are the film's.", "cell_in_the_plane_A": [[4.868, 0.0], [0.0, 12.77]], "symbols": "O O Nb O Nb O O O O Nb O Nb O O O O Nb O Nb O O O O Nb O Nb O O O O Nb O Nb O O O O Nb O Nb O O O O Nb O Nb O O O O Nb O Nb O O O O Nb O Nb O O O O Nb O Nb O O O O Nb O Nb O O O O Nb O Nb O O O O Nb O Nb O O O O Nb O Nb O O O O Nb O Nb O O O O Nb O Nb O O O O Nb O Nb O O O O Nb O Nb O O C C C C C C C C C C C C C C C C C C C C C C C C", "positions_A": "4.74 1.83 33.32; 2.33 2.89 32.36; 3.80 1.56 31.94; 0.93 6.02 32.16; 1.29 4.23 31.57; 4.57 3.39 31.01; 0.39 0.89 30.65; 2.20 4.47 30.07; 2.84 1.88 29.67; 1.33 0.83 29.09; 4.46 5.43 29.09; 3.76 3.62 28.98; 0.43 2.62 28.38; 4.66 0.12 27.90; 2.80 3.63 27.46; 2.15 1.11 27.02; 3.68 0.08 26.39; 0.56 4.68 26.38; 1.24 2.89 26.34; 4.58 1.87 25.71; 2.78 5.75 25.22; 2.21 2.87 24.82; 2.85 0.36 24.35; 3.76 5.73 23.71; 4.45 3.94 23.70; 3.76 2.15 23.68; 0.42 1.13 23.03; 2.22 5.01 22.54; 2.78 2.14 22.16; 4.58 6.01 21.67; 1.24 4.99 21.03; 0.55 3.21 21.01; 1.24 1.42 21.00; 4.58 0.40 20.36; 2.78 4.27 19.87; 2.22 1.40 19.49; 0.42 5.28 18.99; 3.76 4.26 18.36; 4.45 2.47 18.33; 3.76 0.69 18.33; 2.85 6.05 17.68; 2.21 3.54 17.20; 2.78 0.67 16.81; 4.58 4.54 16.32; 1.24 3.52 15.69; 0.56 1.73 15.65; 1.25 -0.05 15.64; 2.15 5.31 15.00; 2.80 2.79 14.56; 2.23 12.68 14.13; 0.42 3.79 13.65; 3.76 2.80 13.05; 4.46 0.98 12.94; 1.33 5.59 12.96; 2.83 4.54 12.35; 2.20 1.95 11.94; 0.38 5.54 11.40; 4.57 3.02 11.02; 1.29 2.20 10.44; 0.93 0.40 9.84; 3.79 4.87 10.12; 2.34 3.53 9.66; 4.77 4.58 8.76; 2.31 8.22 33.32; 4.77 9.28 32.36; 1.37 7.95 31.94; 3.36 12.41 32.16; 3.72 10.61 31.57; 2.14 9.78 31.01; 2.83 7.27 30.65; 4.63 10.85 30.07; 0.40 8.26 29.67; 3.77 7.21 29.09; 2.02 11.82 29.09; 1.32 10.00 28.98; 2.86 9.01 28.38; 2.23 6.51 27.90; 0.37 10.01 27.46; 4.58 7.49 27.02; 1.24 6.47 26.39; 2.99 11.06 26.38; 3.68 9.27 26.34; 2.14 8.26 25.71; 0.34 12.13 25.22; 4.64 9.26 24.82; 0.42 6.75 24.35; 1.33 12.11 23.71; 2.01 10.32 23.70; 1.33 8.54 23.68; 2.85 7.52 23.03; 4.65 11.39 22.54; 0.35 8.52 22.16; 2.15 12.40 21.67; 3.68 11.38 21.03; 2.99 9.59 21.01; 3.68 7.81 21.00; 2.15 6.78 20.36; 0.35 10.66 19.87; 4.66 7.79 19.49; 2.85 11.67 18.99; 1.33 10.65 18.36; 2.01 8.86 18.33; 1.32 7.07 18.33; 0.42 12.43 17.68; 4.65 9.92 17.20; 0.34 7.05 16.81; 2.14 10.93 16.32; 3.67 9.91 15.69; 2.99 8.12 15.65; 3.68 6.33 15.64; 4.58 11.69 15.00; 0.37 9.17 14.56; 4.66 6.30 14.13; 2.86 10.18 13.65; 1.33 9.18 13.04; 2.02 7.37 12.94; 3.77 11.98 12.96; 0.40 10.92 12.35; 4.64 8.33 11.94; 2.82 11.92 11.40; 2.15 9.41 11.02; 3.72 8.58 10.44; 3.36 6.79 9.84; 1.37 11.25 10.12; 4.79 9.91 9.65; 2.36 10.97 8.77; 0.83 5.25 6.03; 4.48 5.96 6.03; 2.05 7.37 6.04; 0.83 8.09 6.04; 3.26 5.25 6.03; 2.05 5.96 6.03; 4.48 7.37 6.04; 3.26 8.08 6.04; 0.83 9.50 6.03; 4.48 10.21 6.02; 2.05 11.63 6.00; 0.83 12.34 6.01; 3.26 9.50 6.03; 2.05 10.21 6.01; 4.48 11.63 6.01; 3.26 12.34 6.01; 0.83 0.99 6.03; 4.48 1.70 6.04; 2.05 3.12 6.04; 0.83 3.83 6.03; 3.26 0.99 6.03; 2.05 1.70 6.04; 4.48 3.12 6.04; 3.26 3.83 6.04"}, "run_times": ["structure search with the learned potential PET-MAD and D3 (222 atoms): 823 s on 16 vCPUs (Intel Xeon).", "r²SCAN+rVV10 relaxation of the stack in our DFT code (150 atoms): 312 s on 32 vCPUs (AMD EPYC).", "r²SCAN+rVV10 gating of the stack in our DFT code, with no result, 2 runs: 439 to 496 s each on 32 vCPUs (AMD EPYC).", "r²SCAN+rVV10 dielectric response of the bulk crystal in our DFT code (14 atoms): 146 s on 16 vCPUs (AMD EPYC)."]}